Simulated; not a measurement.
{"formula": "Ga2AsP", "space_group": "R3m", "property": "lattice thermal conductivity", "of": {"temperature_K": 600}, "method": {"name": "the phonons' Boltzmann equation with three-phonon, four-phonon and isotope scattering, and wave-like tunnelling between branches, on forces from r²SCAN", "program": "The DFT code, phono3py 4.13 and FourPhonon 1.3, with our own scripts for the force constants", "known_error": "In our test of r²SCAN near 300 K on 44 crystals that are bonded in three dimensions, it lay typically 13% above single crystals' measured values and 50% above polycrystals', and one in ten was off by a factor of 2."}, "notes": ["As and P are ordered here on sites with like surroundings, over which a real sample may mix them at random. The conductivity is the ordered model's. Scattering by disorder is left out, so the disordered alloy's may be several times lower, above all where it mixes unlike masses.", "The conductivity is a mean over directions, for the perfect lattice as it is at 0 K, whether or not that survives to this temperature.", "The force constants were fitted to the forces in 150 randomly displaced supercells, with Born charges found by perturbation theory with r²SCAN.", "The strongest bonds set the cubic forces' share, which says little of a loosely held atom.", "The carriers' medians are weighted by the heat that each mode carries, and that of the free path needn't be the product of the other two. These medians follow whichever modes still carry the heat, so more scattering can raise them.", "Branches are counted from the lowest at each wavevector.", "The phonons' mesh has 3,249 wavevectors, and a listed mode's share of the heat is that of all its equivalent wavevectors together. The modes nearest Γ also stand for the longer waves that the mesh misses, so their shares, and those of the lowest frequencies, depend on the mesh. The four-phonon rates are sampled at random, so the lifetime and share of a mode that is scattered mostly that way can be far off.", "Tunnelling between branches is in the conductivity, and is left out of the shares of the heat and of the medians. Tunnelling isn't calculated again for any figure in grains, with one isotope or without four-phonon scattering.", "The grains' walls are taken to scatter every phonon.", "Wavevectors q are in the reciprocal axes of the conventional cell.", "The remaining notes are on the crystal's structure and ground state.", "The gap in r²SCAN is typically 20 to 30% too narrow, by our tests."], "caution": "The crystal's structure or ground state is in some doubt; see the notes after the results.", "structure": {"cell": {"a": 3.93, "c": 19.261}, "sites": [["Ga", "3a", 0, 0, 0], ["Ga", "3a", 0, 0, 0.4952], ["As", "3a", 0, 0, 0.6224], ["P", "3a", 0, 0, 0.1226]], "relaxed_in": "r²SCAN", "starting_structure": "a calculated one from the Materials Project"}, "values": {"conductivity_W_per_m_K": 19, "conductivity_by_axis_W_per_m_K": {"a": 19, "b": 19, "c": 17}, "isotopically_pure_conductivity_W_per_m_K": 19, "conductivity_in_100_nm_grains_W_per_m_K": 8.7, "lattice_thermal_diffusivity_mm2_per_s": 9.9, "isochoric_heat_capacity_MJ_per_m3_K": 1.88, "heat_carriers": {"median_free_path_nm": 150, "median_speed_km_per_s": 2.9, "median_lifetime_ps": 49, "percent_of_heat_capacity_that_carries_half_the_heat": 1.1}, "frequency_below_which_heat_is_carried_cm-1": {"50%": 58, "90%": 119}, "percent_of_heat_by_frequency_cm-1": {"0 to 20": 8, "20 to 40": 18, "40 to 60": 28, "60 to 80": 17, "80 to 100": 12, "100 to 120": 9, "120 to 140": 3, "140 to 160": 2, "over 160": 5}, "percent_of_heat_by_branch": {"1": 32, "2": 26, "3": 23, "4": 7, "5": 10, "6": 2, "7 to 12": 1}, "modes_that_carry_the_most_heat": [{"branch": 1, "at": "q = (1/19, 0, 0)", "equivalent_wavevectors": 6, "frequency_cm-1": 16, "speed_km_per_s": 3.2, "lifetime_ps": 410, "percent_of_heat": 3.3}, {"branch": 3, "at": "q = (1/19, 0, 1/3)", "equivalent_wavevectors": 6, "frequency_cm-1": 41, "speed_km_per_s": 5.3, "lifetime_ps": 120, "percent_of_heat": 2.8}, {"branch": 3, "at": "q = (1/19, 0, 0)", "equivalent_wavevectors": 6, "frequency_cm-1": 30, "speed_km_per_s": 5.8, "lifetime_ps": 100, "percent_of_heat": 2.8}, {"branch": 3, "at": "q = (0, 1/19, 1/3)", "equivalent_wavevectors": 6, "frequency_cm-1": 44, "speed_km_per_s": 5.5, "lifetime_ps": 110, "percent_of_heat": 2.6}, {"branch": 3, "at": "q = (1/19, 1/19, 1/3)", "equivalent_wavevectors": 12, "frequency_cm-1": 58, "speed_km_per_s": 5.3, "lifetime_ps": 64, "percent_of_heat": 2.2}, {"branch": 1, "at": "q = (0, 1/19, 1/3)", "equivalent_wavevectors": 6, "frequency_cm-1": 21, "speed_km_per_s": 2.7, "lifetime_ps": 390, "percent_of_heat": 2.2}, {"branch": 2, "at": "q = (1/19, 0, 0)", "equivalent_wavevectors": 6, "frequency_cm-1": 17, "speed_km_per_s": 3.3, "lifetime_ps": 240, "percent_of_heat": 2.2}, {"branch": 3, "at": "q = (1/19, 1/19, 0)", "equivalent_wavevectors": 6, "frequency_cm-1": 50, "speed_km_per_s": 5.3, "lifetime_ps": 89, "percent_of_heat": 1.6}], "heat_capacity_weighted_anharmonic_linewidth_percent_of_frequency": 1.3, "cubic_forces_at_classical_thermal_displacements_percent_of_harmonic": 22, "four_phonon_percent_of_heat_carrying_phonons_scattering": 15, "tunnelling_percent_of_conductivity": 1}, "ground_state": {"method": "r²SCAN", "program": "dft", "energy_above_hull_meV_per_atom": 10, "magnetic_order": "none"}, "notes_on_the_results": {"notes": ["The conductivity would be 19% higher without four-phonon scattering, and 2% lower in the relaxation-time approximation.", "Our own correction for the longest sound waves, which phono3py's mesh samples poorly, gives 10% of the conductivity.", "A separate calculation of its harmonic spectrum, by frozen waves, found no imaginary mode at its own wavevectors.", "The remaining notes are on the crystal's structure and ground state.", "Another structure of this formula, one from Alexandria in space group I-42d, lies 6 meV per atom below the crystal."]}, "run_times": {"this_property": ["Drawing of randomly displaced supercells: 1 s on 4 vCPUs (AMD EPYC).", "r²SCAN single point, 18 runs: from 11 s to 15 s (both of those: 32 atoms, 18 k-points) on 16 vCPUs, summing to 3.9 min.", "r²SCAN single point, 136 runs: from 9 s (16 atoms, 20 k-points) to 29 s (32 atoms, 12 k-points) on 4 vCPUs (AMD EPYC), summing to 42 min.", "r²SCAN DFPT permittivity and Born charges with their ground state (4 atoms, 256 k-points, 864-point k-mesh for the density and further k-points of its own for the field's response): 62 s on 4 vCPUs (AMD EPYC).", "phono3py and FourPhonon, phonon Boltzmann transport with three-phonon scattering and randomly sampled four-phonon processes, after a fit of force constants to given forces (4 atoms, 3,249 three-phonon q-points): 2.2 min on 16 vCPUs (AMD EPYC).", "Together these used 4.5 vCPU-hours."]}}